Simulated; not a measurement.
{"formula": "LaMn2Si2", "space_group": "I4/mmm", "property": "phonon-limited electrical resistivity", "method": {"name": "Harmonic phonons and their coupling to each spin's electrons by linear response in PBEsol, without spin–orbit coupling, and then the Boltzmann equation with the spins held in the ground state's order, whose result our own script scales to the converged plasma energies", "program": "dft", "known_error": "It leaves out magnons and disorder of the spins, and in our tests it gave 0.24 to 0.79 times the measured resistivities of seven magnets that are ordered at 300 K, and Fe's current a polarisation of 21%, against 77% measured in a film (arXiv:2412.20531)."}, "notes": ["The mesh of phonons stands for a supercell 12 Å wide.", "Magnons and disorder of the spins are left out. They add to the resistivity and mix the two spins' currents, the more so the nearer the ordering temperature is, which isn't calculated here.", "A magnet's phonons are interpolated plainly, with no correction from the mesh for the Fermi surface, which can put λ a fifth or more off.", "These numbers are for spins that are held in order, which can itself make directions differ. If the real crystal orders only below 300 K, or not at all, then at 300 K its current isn't polarised, and any disordered moments may scatter more than the phonons do.", "It's in PBEsol since we don't run r²SCAN's linear response on magnets.", "The remaining notes are on the crystal's structure and ground state.", "r²SCAN can give a metal moments that are too large, or that the real one lacks, and can choose the wrong order.", "r²SCAN's large moments on Mn made several metals' volumes over 5% too large in our tests."], "caution": "Some of these results are doubtful; see the notes after them.", "structure": {"cell": {"a": 4.197, "c": 10.499}, "sites": [["La", "2a", 0, 0, 0], ["Mn", "4d", 0, 0.5, 0.25], ["Si", "4e", 0, 0, 0.3812]], "relaxed_in": "r²SCAN", "starting_structure": "a measured one from the Crystallography Open Database"}, "values": {"resistivity_300K_microohm_cm": 270, "resistivity_by_axis_300K_microohm_cm": {"a": 260, "c": 300}, "current_weighted_mean_free_path_300K_nm": 0.81, "size_of_the_currents_spin_polarisation_percent": 0, "carriers_by_spin": {"each": {"plasma_energy_eV": 1.5, "states_at_fermi_level_per_eV_per_atom": 0.77, "electron_phonon_coupling_lambda": 1.12, "transport_electron_phonon_coupling": 1.16}}}, "ground_state": {"method": "r²SCAN", "program": "dft", "energy_above_hull_meV_per_atom": 0, "magnetic_order": "antiferromagnetic"}, "notes_on_the_results": {"notes": ["The values aren't for the structure given, but for the one to which it relaxes again in PBEsol, where its volume is 9.0% smaller. The moments within its atoms' spheres are 34% below the ground state's.", "The resistivity that is given without an axis is the inverse of the conductivity's mean over directions, any mean free path is a mean too, and each plasma energy a root mean square. The mean free path is so short that a real crystal's resistivity would begin to saturate.", "The two spins conduct alike along every direction, so the current isn't polarised.", "Any mean free path isn't scaled to the converged plasma energies, and its convergence wasn't checked. With an eighth of the points on the mesh for the Fermi surface, the resistivity differs by up to 2%. For any spin that carries much of the current, the full mesh's density of states is within 3% of the converged one. The phonons' own mesh wasn't refined. At q = (0.5, 0, 0.5) in the reciprocal axes of the cell that is given, where a distortion would double the primitive cell, the phonons are merely interpolated, so an instability there could be missed.", "In PBEsol the crystal relaxed again to a volume 9% smaller than the ground state's. So a difference from a value for the structure given may be partly the structure's."]}, "run_times": {"this_property": ["PBEsol single point, 2 runs (5 atoms, spin-polarised): 7 s (128 k-points) and 14 s (1,125 k-points) on 4 vCPUs (AMD EPYC).", "PBEsol relaxation (5 atoms, 400 k-points, spin-polarised, 6 steps): 15 s on 4 vCPUs (AMD EPYC).", "PBEsol DFPT electron–phonon coupling with its ground state and Boltzmann resistivity (5 atoms, 432 k-points, 16-point q-mesh, 16,000-point fine k- and q-mesh, spin-polarised): 11 min on 60 vCPUs (Intel Xeon).", "Together these used 11 vCPU-hours."]}}